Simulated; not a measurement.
{"formula": "Lu2Ti2O7", "space_group": "Fd-3m", "property": "a calculation that gave no result", "of": {"calculation": "band gap's change with temperature"}, "method": {"name": "the non-adiabatic theory of Allen, Heine and Cardona, with r²SCAN's electrons and harmonic phonons from displaced atoms in a supercell", "program": "VASP 6.6.1, and our DFT code for the ground state and the response to a field"}, "notes": ["The remaining notes are on the crystal's structure and ground state.", "A real form can lie above another if it is made at high pressure or temperature. DFT can also misrank two forms, as r²SCAN puts rutile above anatase, and hcp Co above bcc.", "In a wide-gap oxide of Ti, V, Nb, Ta, Mo or W, the gap in r²SCAN is typically 0 to 15% below the measured edge of absorption, by our tests."], "structure": {"origin_choice": 2, "cell": {"a": 9.999}, "sites": [["Lu", "16c", 0, 0, 0], ["Ti", "16d", 0.5, 0.5, 0.5], ["O", "8a", 0.125, 0.125, 0.125], ["O", "48f", 0.4179, 0.125, 0.125]], "relaxed_in": "r²SCAN", "starting_structure": "a calculated one from the Materials Project"}, "ground_state": {"method": "r²SCAN", "program": "our DFT code", "energy_above_hull_meV_per_atom": 19, "magnetic_order": "none"}, "notes_on_the_results": {"notes": ["In r²SCAN it has an imaginary phonon, of 2i meV, at Γ, so there are no harmonic vibrations to average over. So soft a mode depends on the functional and the meshes, and needn't mean that the crystal distorts.", "The remaining notes are on the crystal's structure and ground state.", "The crystal lies 19 meV per atom above another structure of this formula, one built by analogy with a form of Tb₂Ti₂O₇, in space group P2_1."]}, "run_times": {"this_calculation": ["Our DFT code, r²SCAN single point (22 atoms, 4×4×4 k-mesh): 7 s on 4 vCPUs (AMD EPYC).", "Our DFT code, r²SCAN DFPT permittivity and Born charges with their ground state (22 atoms, 4×4×4 k-mesh, further k-points of its own for the field's response): 14 s on 16 vCPUs (AMD EPYC).", "The learned potential PET-MAD, relaxation, and quasi-harmonic phonons in supercells (22-atom unit cell): 4.6 min on 4 vCPUs (AMD EPYC)."]}}